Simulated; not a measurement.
{"formula": "BaLa2PtO5", "space_group": "P4/mbm", "property": "point defect", "of": {"defect": "La on Ba's site"}, "method": {"name": "HSE06 supercell at one k-point, with the atoms held where r²SCAN left them after a search in PBEsol, and corrected for its size", "program": "VASP 6.6.1, with our DFT code for the band gap and the permittivities, and pydefect 0.10.1 for the correction", "known_error": "This sort of defect wasn't checked systematically, but donors' levels deeper than 0.1 eV were 0.3 eV from measured ones on average, and anion vacancies' 0.5 eV."}, "notes": ["Charges from +1 to −1 were calculated, in a supercell of 72 atoms whose images lie 11.4 Å apart. There, at one mean-value k-point, away from Γ, VASP relaxed eleven defect structures with PBEsol, and then, with r²SCAN, the best at each charge that the defect held. A relaxation stops, often at its first step in the second functional, once it is predicted to gain under 4 meV more in the first or 8 meV in the second, and that gain is counted. One that runs out of steps may have up to 50 meV left. The size correction (after Kumagai and Oba) uses a static permittivity of 27 to 31 by axis.", "Where La has a partly filled d or f shell, its levels are less sure, since its structures and spins come from semilocal functionals, and a hybrid too can misplace such a shell. Much of the conduction-band bottom lies on La, whose 4f levels r²SCAN misplaces, so the defect's levels are less sure than usual.", "This La has its usual valence at a charge of +1, so at −1 the last electrons may be trapped on the host's atoms beside it. Only the nearest neighbours are listed, so longer bonds may be left out.", "In such a compound of Pt, HSE06's gap may be too wide as well as too narrow, and the levels' depths err with it.", "The remaining notes are on the crystal's structure and ground state.", "In our tests on compounds of Rh, Ir, Pd, Pt or Au with oxygen or a halogen, the gap in r²SCAN was typically 30 to 50% narrower than HSE06's, which may itself be too wide.", "With spin–orbit coupling a gap in r²SCAN is usually too narrow, so it needn't be nearer the real one than the gap without."], "caution": "Some of these results are doubtful; see the notes after them.", "structure": {"cell": {"a": 6.908, "c": 5.945}, "sites": [["Ba", "2a", 0, 0, 0], ["La", "4h", 0.1753, 0.6753, 0.5], ["Pt", "2d", 0, 0.5, 0], ["O", "2b", 0, 0, 0.5], ["O", "8k", 0.3586, 0.8586, 0.2464]], "relaxed_in": "r²SCAN", "starting_structure": "a measured one from the Crystallography Open Database"}, "values": {"host_band_gap_eV": 3.67, "stable_charges": null, "transition_levels": [{"charges": "+1/-1", "above_valence_band_eV": null, "below_conduction_band_eV": null}]}, "ground_state": {"method": "r²SCAN", "program": "our DFT code", "energy_above_hull_meV_per_atom": 0, "magnetic_order": "none"}, "notes_on_the_results": {"notes": ["VASP then ran HSE06 on three of the defect's structures and on the perfect cell, with the atoms held. Those are the states that were stable in r²SCAN or might become so, with any other spin that lay lowest in PBEsol but that neither of the two could hold, and the hybrid hasn't tested any other charge. The valence-band top is the perfect cell's highest level, moved by r²SCAN's step from its k-point to the true top, and the gap of 3.7 eV is HSE06's by our DFT code. These values leave out spin–orbit coupling, which narrows the ground state's gap by 0.14 eV.", "As the Fermi level rises through the gap, the defect's charge seems to go from +1 to −1. (+1/−1) isn't settled: at a charge of 0, the study in r²SCAN, with self-interaction taken out, traps its electron, and the hybrid binds it less than that study does, and by under 0.6 eV if at all, on a structure from that study. Whatever that state's energy, the charges +1 and −1 cross 3.04 eV above the valence-band top and 0.63 eV below the conduction-band bottom, so the donor level is at least that deep. The charge of −1 may not be stable at all, since the state at a charge of 0 may lie lower.", "Counting from the valence-band top, the study from r²SCAN's energies, in the same gap, has (+1/0) at 2.83 eV; (0/−1) unsettled at 3.12 eV. That study's energy at a charge of 0 isn't plain r²SCAN's, whose self-interaction tends to spread a carrier. The trapped electron's energy is taken from its orbital, as calculated in the same structure without that carrier.", "At a charge of +1, it has 5 O at 2.39 to 2.61 Å and 4 Pt at 3.43 Å, where Ba had 10 O at 2.97 to 3.04 Å and 4 Pt at 3.45 Å (of which 5 O are now 3.29 to 3.53 Å away), and lies 0.5 Å off the site. At a charge of −1, it has 6 O at 2.45 to 3.00 Å and 3 Pt at 2.95 to 3.47 Å, where Ba had 10 O at 2.97 to 3.04 Å and 4 Pt at 3.45 Å (of which 1 Pt is now 3.70 Å away and 4 O are now 3.26 to 3.62 Å away), and lies 0.3 Å off the site.", "With self-interaction taken out, the study in r²SCAN traps an electron 0.84 eV from the conduction-band bottom, at a charge of 0. Methods can differ by half an eV or more on such a carrier, even on one structure.", "These further numbers aren't settled. A state at a charge of 0 isn't counted, since a carrier is bound less than in r²SCAN with its self-interaction taken out. If it is counted, then by HSE06's own states, at +1, 0 and −1, the metastable (+1/0) lies 0.30 eV below the conduction-band bottom."]}, "run_times": {"this_property": ["Our DFT code, r²SCAN single point (18 atoms, 36 k-points): 10 s on 4 vCPUs (AMD EPYC).", "Our DFT code, HSE06 single point with band energies (18 atoms, 36 k-points, bands at 4 k-points): 2.1 min on 16 vCPUs (AMD EPYC).", "Our DFT code, r²SCAN single point with band energies (18 atoms, 5×5×5 k-mesh, bands at 4 k-points): 15 s on 4 vCPUs (AMD EPYC).", "Our DFT code, r²SCAN DFPT Γ-point phonons, permittivity and Born charges with their ground state (18 atoms, 36 k-points, further k-points of its own for the field's response): 43 s on 16 vCPUs (AMD EPYC).", "pydefect, finite-size charge corrections, 18 runs: 2 to 3 s each on 4 vCPUs (AMD EPYC), summing to 43 s.", "Its runs, timed or not, include those on the perfect crystal, and the semilocal search for the defect's structures."]}}